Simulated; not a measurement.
{"material": "amorphous SiO₂/largely crystalline HfO₂ with an oxide layer of 75% Dy and 25% Gd", "family": "dipole layers between amorphous silica and largely crystalline hafnia", "design": {"dopant": "Gd", "codopant": "Dy", "share": 75}, "added_cations_1e14_per_cm2": {"Dy": 5.44, "Gd": 1.81}, "method": "Learned potentials made this structure. NEP89 quenched the two films, and PET-MAD relaxed them, and then, with every mass set to 25 u, melted the middle of the stack at 5000 K, held it at 3200 K for 4.5 ps, cooled it to 1400 K in 9 ps and then to 100 K, and relaxed it. r²SCAN in VASP at 420 eV (PAW, Γ point, dipole correction) then relaxed it for up to 12 steps, towards 0.12 eV/Å. Atoms tagged 0 stayed where the potentials put them, and those tagged 2 moved as one body. A threshold shift is the vacuum step of a blank, which is the same stack with a layer of HfO₂, less this stack's. The learned potential is poor for open 4f shells, so it melted Y in place of Dy, and only the DFT relaxation tells the two apart. There Dy is trivalent, with its 4f electrons held in the core, so their levels are left out of the gap. The learned potential is poor for open 4f shells, so it melted Y in place of Gd, and only the DFT relaxation tells the two apart. There Gd is trivalent, with its 4f electrons held in the core, so their levels are left out of the gap. Our DFT code has no PAW file of Eu, Gd or Yb with 4f in the core, so VASP calculated these cells. The undoped ones are our DFT code's.", "check_against_measurements": "This method missed its check: for six elements, differences between mean shifts were 0.32 V off, where 0.25 was allowed and predicting no change gives 0.44. That supports a large change's direction, and not its size. The other quantities are unchecked. Measured with Dy alone, in other stacks: about −0.25 V from a 1 nm cap, of which an unknown share reached the interface (Van Elshocht et al., Journal of Vacuum Science and Technology B 27, 209, 2009). Measured with Gd alone, in other stacks: about −0.35 V from a cap of unknown dose, though +0.11 V without the gate's silicon overlayer (Caraveo-Frescas et al., Applied Physics Letters, 2012).", "limits": "There is no silicon channel, gate metal or fixed charge, and the layer was put at the interface by hand. The potentials have no explicit long-range electrostatics. PET-MAD's energies favour large dipoles more than r²SCAN's do, so it probably exaggerates differences between layers. The slab's free faces can set its gap. The melt's height is fixed by an assumed volume for each oxide, which the added thickness mostly repeats.", "note": "This is one small glass. Its step scatters from glass to glass by 0.6 to 1.2 V, depending on the layer, so only the mean of many is a prediction. A state's shares are of its weight inside VASP's PAW spheres, and another division would give other shares.", "caution": "Some of these results are doubtful; see the notes after them.", "zero_of_the_shifts": "The blank only adds HfO₂ to HfO₂, which should shift nothing, yet its vacuum step lies 0.26 ± 0.05 V from that of the stack with no layer, for an unknown cause. So the zero of these shifts is unsure by about that much, and those from the blank were mostly more negative than the measured ones.", "threshold_shift_of_all_cells_V": {"mean": -0.451, "standard_error": 0.075, "cells": 128, "mean_from_the_stack_with_no_layer": -0.186}, "r2SCAN": {"vacuum_step_hafnia_less_silica_eV": -0.955, "slab_gap_eV": 4.248, "highest_filled_state_shares": {"O": 0.87, "Si": 0.0, "Hf": 0.04, "Dy": 0.08, "Gd": 0.0}, "lowest_empty_state_shares": {"O": 0.14, "Si": 0.0, "Hf": 0.85, "Dy": 0.0, "Gd": 0.0}, "threshold_shift_V": -0.57, "largest_force_left_eV_per_angstrom": 0.087, "dopants": {"Dy": {"effective_coordination_number": 5.45, "oxygen_bond_angstrom": 2.256, "share_of_its_oxygens_on_Si": 0.4, "share_of_its_oxygens_on_Hf": 0.6}, "Gd": {"effective_coordination_number": 4.73, "oxygen_bond_angstrom": 2.288, "share_of_its_oxygens_on_Si": 0.67, "share_of_its_oxygens_on_Hf": 0.33}}, "Si_O_Si_bridges": 43, "oxygens_on_one_Si": 10, "O_O_bonds": 0}, "structure_from_the_learned_potentials": {"cell_angstrom": [10.5, 10.5, 29.0], "elements": "O Si Si O O O Si O O O O Si O Si Si O Si Si O O O Si Si O O O O O O O O O Si O O O Si Si O O O Si O O O O Si O Si O Si O O O O Si O O Si Si O O Si Si O O Si O Si O O O Hf O O Hf O O Hf O O O Hf Hf Hf O O Hf O O Hf O O Hf O O O Hf O O O O O O Hf Hf O O O O O O O O O O O Hf Hf O O O O O O Hf Hf O O Hf O O Hf Hf Hf O O O O Hf O Hf Hf Hf O O O Dy O Dy Dy O O O Gd O O O Dy O Dy O Dy Gd", "tags": "11011110011110101111101110110111100101000000001100000110011111001001000012212211222112212211122211111112211121121222122111212212221122222111122111111111111111111111", "positions_angstrom": [[1.532, 2.701, 9.8], [1.83, 8.287, 9.48], [0.545, 3.571, 8.832], [2.016, 3.943, 12.224], [10.065, 4.324, 9.951], [8.57, 0.758, 12.951], [4.741, 2.213, 11.524], [4.433, 6.752, 5.246], [5.133, 9.379, 5.742], [9.854, 0.503, 10.536], [4.844, 5.482, 9.506], [8.609, 4.146, 10.716], [7.009, 0.863, 14.9], [8.955, 9.348, 6.882], [5.764, 8.657, 11.764], [5.259, 4.156, 5.302], [0.472, 7.826, 11.955], [8.307, 7.554, 10.916], [0.608, 9.236, 12.715], [5.072, 1.695, 10.025], [8.38, 5.039, 12.063], [8.358, 6.497, 8.136], [9.53, 1.436, 11.803], [8.726, 6.038, 14.589], [4.358, 8.088, 12.276], [4.256, 7.725, 7.683], [8.688, 6.513, 9.727], [1.586, 6.832, 12.603], [6.817, 6.023, 8.059], [2.177, 1.085, 14.46], [9.331, 7.52, 12.199], [6.772, 7.401, 11.426], [5.842, 0.401, 9.463], [9.848, 2.943, 7.858], [9.446, 10.3, 8.096], [5.764, 1.432, 12.549], [4.066, 5.213, 5.68], [1.787, 2.579, 11.436], [5.896, 3.523, 7.712], [5.955, 1.586, 5.786], [10.474, 4.151, 5.569], [6.244, 3.152, 6.166], [1.408, 8.662, 7.919], [2.59, 8.597, 5.678], [10.284, 9.016, 5.957], [8.441, 7.936, 7.456], [8.065, 4.815, 13.664], [7.425, 0.754, 9.468], [6.064, 0.06, 6.4], [7.864, 3.404, 5.979], [1.165, 8.214, 6.386], [2.559, 4.74, 5.232], [1.379, 4.453, 7.735], [8.338, 8.974, 10.175], [8.626, 2.649, 11.304], [1.242, 4.994, 6.184], [0.971, 6.608, 6.215], [2.654, 6.779, 9.437], [6.907, 0.574, 13.345], [8.771, 10.378, 9.549], [5.576, 9.629, 10.449], [7.254, 4.194, 9.81], [9.262, 3.897, 6.644], [3.867, 6.323, 8.472], [0.538, 1.86, 12.246], [5.434, 0.229, 7.9], [4.122, 8.143, 6.085], [0.503, 7.821, 10.32], [6.134, 4.733, 8.773], [9.126, 5.378, 7.286], [7.634, 10.082, 6.243], [3.843, 5.244, 7.279], [1.675, 10.279, 15.816], [5.558, 7.758, 21.951], [5.557, 10.482, 21.758], [0.569, 2.138, 18.321], [9.058, 7.758, 21.95], [7.31, 5.272, 23.713], [9.038, 5.192, 19.69], [7.297, 1.163, 20.122], [9.06, 10.481, 21.758], [0.307, 2.831, 23.763], [9.058, 3.979, 23.34], [9.635, 4.791, 15.991], [3.82, 2.201, 17.968], [3.807, 5.272, 23.713], [9.056, 2.507, 21.95], [3.668, 7.377, 18.078], [3.807, 8.08, 23.765], [7.308, 2.83, 23.768], [8.944, 10.48, 19.602], [8.087, 3.581, 16.71], [0.182, 2.867, 16.44], [9.059, 9.228, 23.341], [0.308, 8.08, 23.764], [0.309, 0.023, 23.715], [0.148, 7.463, 15.956], [1.851, 4.993, 19.686], [2.6, 8.969, 14.674], [7.427, 4.024, 19.724], [7.425, 6.545, 20.081], [1.925, 6.117, 18.058], [7.155, 9.353, 19.153], [0.307, 5.273, 23.713], [2.059, 3.978, 23.339], [7.571, 7.732, 18.108], [3.544, 5.172, 14.118], [3.142, 1.619, 11.736], [7.308, 0.021, 23.715], [7.723, 8.291, 16.298], [5.816, 6.576, 18.077], [9.06, 5.232, 21.755], [2.327, 3.249, 18.893], [2.059, 10.481, 21.758], [5.559, 5.232, 21.757], [5.559, 2.507, 21.952], [9.079, 1.213, 17.961], [5.559, 3.979, 23.34], [7.308, 6.643, 22.239], [9.552, 8.718, 18.743], [5.184, 3.787, 18.362], [10.499, 3.902, 19.276], [2.059, 2.506, 21.95], [3.971, 6.752, 16.245], [3.808, 2.831, 23.766], [3.808, 1.392, 22.241], [5.749, 5.244, 19.608], [7.309, 8.08, 23.767], [2.057, 5.232, 21.756], [2.058, 9.228, 23.34], [0.984, 5.007, 15.317], [3.772, 6.044, 19.894], [0.307, 6.642, 22.238], [5.559, 9.228, 23.341], [0.307, 1.392, 22.24], [2.058, 7.758, 21.948], [3.808, 0.022, 23.716], [4.013, 1.36, 20.027], [0.133, 1.099, 20.034], [0.431, 7.544, 17.905], [2.051, 8.648, 17.516], [7.307, 1.392, 22.241], [3.808, 6.643, 22.239], [5.404, 10.439, 19.629], [5.469, 1.024, 17.885], [9.04, 3.605, 14.266], [0.293, 6.405, 20.072], [2.676, 9.864, 12.6], [2.551, 9.368, 10.38], [2.157, 3.315, 14.644], [2.181, 6.82, 14.89], [9.146, 6.104, 17.818], [2.115, 1.058, 17.449], [4.391, 8.889, 19.076], [3.561, 5.571, 11.988], [6.607, 9.509, 12.928], [4.713, 3.773, 11.672], [6.529, 4.709, 14.08], [7.125, 2.465, 18.256], [10.208, 10.262, 15.518], [5.088, 4.917, 15.674], [3.786, 3.179, 16.157], [8.955, 1.664, 15.508], [9.106, 8.374, 14.716]]}, "structure_after_r2SCAN": {"cell_angstrom": [10.5, 10.5, 29.0], "elements": "O Si Si O O O Si O O O O Si O Si Si O Si Si O O O Si Si O O O O O O O O O Si O O O Si Si O O O Si O O O O Si O Si O Si O O O O Si O O Si Si O O Si Si O O Si O Si O O O Hf O O Hf O O Hf O O O Hf Hf Hf O O Hf O O Hf O O Hf O O O Hf O O O O O O Hf Hf O O O O O O O O O O O Hf Hf O O O O O O Hf Hf O O Hf O O Hf Hf Hf O O O O Hf O Hf Hf Hf O O O Dy O Dy Dy O O O Gd O O O Dy O Dy O Dy Gd", "tags": "11011110011110101111101110110111100101000000001100000110011111001001000012212211222112212211122211111112211121121222122111212212221122222111122111111111111111111111", "positions_angstrom": [[1.543, 2.689, 9.753], [1.858, 8.322, 9.452], [0.545, 3.571, 8.832], [2.054, 4.044, 12.087], [10.09, 4.366, 9.926], [8.626, 0.81, 12.914], [4.782, 2.295, 11.467], [4.433, 6.752, 5.246], [5.133, 9.379, 5.742], [9.868, 0.595, 10.493], [4.849, 5.496, 9.502], [8.629, 4.213, 10.676], [7.07, 1.127, 14.842], [8.955, 9.348, 6.882], [5.806, 8.77, 11.79], [5.259, 4.156, 5.302], [0.499, 7.94, 11.87], [8.308, 7.603, 10.897], [0.629, 9.35, 12.637], [5.101, 1.783, 9.963], [8.377, 5.206, 11.936], [8.358, 6.497, 8.136], [9.574, 1.516, 11.772], [8.734, 6.246, 14.428], [4.386, 8.236, 12.291], [4.256, 7.725, 7.683], [8.692, 6.553, 9.717], [1.641, 6.963, 12.47], [6.817, 6.023, 8.059], [2.307, 1.258, 14.27], [9.371, 7.627, 12.143], [6.778, 7.489, 11.432], [5.865, 0.47, 9.445], [9.848, 2.943, 7.858], [9.446, 10.3, 8.096], [5.798, 1.494, 12.478], [4.066, 5.213, 5.68], [1.829, 2.64, 11.377], [5.896, 3.523, 7.712], [5.955, 1.586, 5.786], [10.474, 4.151, 5.569], [6.244, 3.152, 6.166], [1.408, 8.662, 7.919], [2.59, 8.597, 5.678], [10.284, 9.016, 5.957], [8.441, 7.936, 7.456], [8.091, 4.997, 13.541], [7.448, 0.825, 9.435], [6.064, 0.06, 6.4], [7.864, 3.404, 5.979], [1.165, 8.214, 6.386], [2.559, 4.74, 5.232], [1.379, 4.453, 7.735], [8.336, 9.036, 10.173], [8.659, 2.744, 11.337], [1.242, 4.994, 6.184], [0.971, 6.608, 6.215], [2.671, 6.8, 9.45], [6.945, 0.698, 13.324], [8.78, 10.43, 9.539], [5.612, 9.734, 10.473], [7.276, 4.192, 9.777], [9.262, 3.897, 6.644], [3.867, 6.323, 8.472], [0.586, 1.932, 12.202], [5.434, 0.229, 7.9], [4.122, 8.143, 6.085], [0.496, 7.91, 10.245], [6.134, 4.733, 8.773], [9.126, 5.378, 7.286], [7.634, 10.082, 6.243], [3.843, 5.244, 7.279], [1.778, 10.497, 15.644], [5.642, 8.045, 21.578], [5.641, 10.768, 21.385], [0.672, 2.429, 18.032], [9.142, 8.044, 21.577], [7.394, 5.558, 23.339], [9.1, 5.451, 19.342], [7.383, 1.452, 19.771], [9.144, 10.768, 21.385], [0.391, 3.118, 23.389], [9.142, 4.265, 22.966], [9.74, 5.066, 15.767], [3.894, 2.452, 17.702], [3.891, 5.559, 23.34], [9.14, 2.794, 21.577], [3.746, 7.657, 17.786], [3.891, 8.367, 23.392], [7.391, 3.117, 23.395], [9.027, 10.765, 19.263], [8.278, 3.872, 16.529], [0.338, 3.091, 16.14], [9.143, 9.514, 22.968], [0.392, 8.366, 23.391], [0.393, 0.309, 23.342], [0.227, 7.696, 15.713], [1.925, 5.283, 19.334], [2.67, 9.166, 14.523], [7.489, 4.306, 19.383], [7.514, 6.816, 19.741], [2.008, 6.393, 17.716], [7.253, 9.637, 18.865], [0.391, 5.559, 23.34], [2.142, 4.264, 22.966], [7.655, 8.023, 17.809], [3.586, 5.341, 13.962], [3.189, 1.706, 11.653], [7.392, 0.307, 23.342], [7.773, 8.62, 16.028], [5.919, 6.852, 17.757], [9.144, 5.518, 21.382], [2.417, 3.539, 18.592], [2.143, 10.767, 21.385], [5.642, 5.519, 21.383], [5.642, 2.794, 21.579], [9.178, 1.492, 17.646], [5.642, 4.265, 22.966], [7.391, 6.93, 21.866], [9.632, 9.017, 18.432], [5.264, 4.083, 17.996], [10.588, 4.212, 18.902], [2.142, 2.793, 21.577], [4.067, 7.009, 15.987], [3.892, 3.118, 23.392], [3.892, 1.678, 21.868], [5.833, 5.528, 19.256], [7.392, 8.366, 23.393], [2.141, 5.518, 21.383], [2.142, 9.514, 22.967], [1.062, 5.243, 15.086], [3.855, 6.333, 19.549], [0.391, 6.929, 21.865], [5.643, 9.515, 22.968], [0.39, 1.678, 21.866], [2.141, 8.045, 21.575], [3.892, 0.308, 23.343], [4.11, 1.637, 19.704], [0.216, 1.389, 19.709], [0.504, 7.816, 17.65], [2.124, 8.924, 17.293], [7.391, 1.679, 21.868], [3.891, 6.93, 21.865], [5.513, 10.71, 19.285], [5.538, 1.29, 17.57], [9.128, 3.822, 14.081], [0.366, 6.69, 19.712], [2.733, 10.0, 12.508], [2.6, 9.404, 10.326], [2.193, 3.503, 14.468], [2.264, 7.024, 14.701], [9.211, 6.424, 17.524], [2.207, 1.308, 17.234], [4.512, 9.158, 18.751], [3.622, 5.702, 11.84], [6.673, 9.615, 12.944], [4.769, 3.848, 11.623], [6.563, 4.842, 13.949], [7.19, 2.733, 17.934], [10.328, 10.513, 15.336], [5.121, 5.118, 15.506], [3.829, 3.372, 15.902], [9.092, 1.892, 15.311], [9.203, 8.668, 14.452]]}, "notes_on_the_results": {"known_limit": "Where our DFT code holds a lanthanide's 4f shell in the core, it uses pslibrary's PAW files with an added f projector. That projector was set by agreement with VASP, so a repeat in VASP isn't wholly independent. "}, "run_times": ["melt and quench of 2 cells with the learned potential PET-MAD, 64 runs (164 atoms): 3,601 to 6,739 s each on 4 vCPUs (AMD EPYC).", "r²SCAN relaxation in VASP, 128 runs (164 atoms): 1,107 to 6,938 s each on 16 vCPUs (AMD EPYC, Intel Xeon).", "HSE06 single point in VASP, 4 runs (164 atoms): 1,391 to 2,169 s each on 16 vCPUs (AMD EPYC, Intel Xeon)."]}